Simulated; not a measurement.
{"formula": "Ta3Co", "space_group": "Pm-3n", "property": "altermagnetism and spin splitting", "method": {"name": "r²SCAN", "program": "dft", "known_error": "Its classing of a given order agreed with a second analysis for all 137 antiferromagnets in our tests, so it is as sure as the calculated order and structure."}, "notes": ["In the calculated order, spins are opposed in half of the Co–Co pairs at 4.38 Å and in 2/3 at 5.06 Å. The real crystal's pattern can be another.", "The values leave out spin–orbit coupling.", "The remaining notes are on the crystal's structure and ground state.", "r²SCAN puts the magnetic metals Cr, Fe and Co too low in energy beside many of their compounds, so one that has been made can seem unstable, most of all where that element is among its competing phases.", "r²SCAN can give a metal moments that are too large, or that the real one lacks, and can choose the wrong order."], "caution": "The crystal's structure or ground state is in some doubt; see the notes after the results.", "structure": {"cell": {"a": 5.057}, "sites": [["Ta", "6c", 0.25, 0, 0.5], ["Co", "2a", 0, 0, 0]], "relaxed_in": "r²SCAN", "starting_structure": "a calculated one from the Alexandria database"}, "values": {"is_altermagnet": false, "largest_spin_moment_within_a_sphere_μB": 0.94, "best_other_order_less_best_altermagnet_meV_per_magnetic_atom": -15}, "ground_state": {"method": "r²SCAN", "program": "dft", "energy_above_hull_meV_per_atom": 95, "magnetic_order": "antiferromagnetic"}, "notes_on_the_results": {"notes": ["It isn't an altermagnet, since a translation takes one spin's atoms to the other's, which makes the two spins' bands the same at every k-point. Of the orders that were searched, the best altermagnet lies 15 meV per Co higher. That compares the best order of each sort on the structure and k-points of the search's rougher runs, and so leaves out what each gains by relaxing.", "The remaining notes are on the crystal's structure and ground state.", "Learned potentials relaxed some other structures of this formula and put them higher, and DFT didn't calculate them, so one may still be lower.", "In its magnetic order, a distortion strains the crystal by up to 0.3%, which is averaged out in the structure that is given."]}}